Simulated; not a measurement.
{"formula": "BaCu2Ga3", "space_group": "Cmcm", "property": "relaxed structure and formation energy", "method": {"name": "r²SCAN", "program": "dft", "known_error": "On alloys and other crystals with few anions or none in our tests, it missed measured formation enthalpies by 0.05 eV per atom and volumes by 1.5% on average. Its competing phases and elements may have used any of our builds. Put on one zero, their energies agreed within 0.13 meV per atom in nine of ten, but about one magnetic run in fifty ended in another state."}, "notes": ["A learned potential took the relaxation's first steps, and DFT finished it. No distortion of lower symmetry was looked for, except any that an order of spins or orbitals brings, so the crystal may be unstable against one.", "The hull is built from a list of measured and predicted phases of these elements, in the same method. Most of those were relaxed by a learned potential and then loosely by DFT, which in a few left the potential's cell as it was.", "In our tests the cohesive energies of 22 transition metals missed by 0.4 eV per atom on average, and a compound carries its elements' errors in proportion.", "The states at the Fermi level are averaged over about 0.1 eV.", "A label such as Ga1 counts that element's sites, in the structure's order.", "The formation energy is relative to bcc Ba, fcc Cu and α-Ga.", "Our list of phases has no other structure of this formula, so none was compared."], "values": {"formation_energy_eV_per_atom": -0.367, "energy_above_hull_meV_per_atom": 0, "cohesive_energy_eV_per_atom": 3.42, "band_gap_eV": 0.0, "states_at_fermi_level_per_eV_per_atom": 0.22, "unenhanced_sommerfeld_coefficient_mJ_per_K2_per_mol_of_atoms": 0.51, "density_g_per_cm3": 7.03, "volume_Å3_per_atom": 18.65, "magnetic_order": "none", "dimensions_of_bonding": 3, "is_polar": false, "nearest_neighbours_Å": {"Cu–Ga": 2.49, "Ba–Ga": 3.37}, "neighbours": {"Ba": "11 Ga at 3.37 to 3.74 Å, 2 Ba at 3.58 Å and 8 Cu (4 at 3.67 and 4 at 3.77 Å)", "Cu": "6 Ga (2 at 2.49, 2 at 2.56 and 2 at 2.60 Å), 2 Cu at 2.57 Å and 4 Ba (2 at 3.67 and 2 at 3.77 Å)", "Ga1": "4 Cu at 2.60 Å, 4 Ga (2 at 2.65 and 2 at 2.85 Å) and 3 Ba (2 at 3.37 and 1 at 3.43 Å)", "Ga2": "4 Cu (2 at 2.49 and 2 at 2.56 Å), 3 Ga (1 at 2.65 and 2 at 2.83 Å) and 4 Ba (2 at 3.38, 1 at 3.39 and 1 at 3.74 Å)"}, "lowest_mixture_of_other_formulas": [{"formula": "BaCu9Ga4", "space_group": "I4/mcm", "share_of_atoms": 0.518, "formation_energy_eV_per_atom": -0.193, "structure_is_from": "Alexandria"}, {"formula": "BaGa2", "space_group": "P6/mmm", "share_of_atoms": 0.25, "formation_energy_eV_per_atom": -0.577, "structure_is_from": "the Materials Project"}, {"formula": "BaGa4", "space_group": "I4/mmm", "share_of_atoms": 0.232, "formation_energy_eV_per_atom": -0.509, "structure_is_from": "the Materials Project"}], "energy_above_that_mixture_meV_per_atom": -5}, "structure": {"cell": {"a": 10.749, "b": 8.107, "c": 5.135}, "sites": [["Ba", "4c", 0, 0.1537, 0.25], ["Cu", "8e", 0.2982, 0, 0], ["Ga", "4c", 0, 0.5769, 0.25], ["Ga", "8g", 0.1974, 0.7735, 0.25]], "relaxed_in": "r²SCAN", "before_relaxation": {"source": "a calculated one from the Open Quantum Materials Database", "space_group": "Cmcm", "cell": {"a": 10.787, "b": 8.221, "c": 5.206}, "sites": [["Ba", "4c", 0, 0.1578, 0.25], ["Cu", "8e", 0.296, 0, 0], ["Ga", "4c", 0, 0.5745, 0.25], ["Ga", "8g", 0.1956, 0.7749, 0.25]]}}, "notes_on_the_results": {"notes": ["The relaxed crystal is itself among the listed phases, one from OQMD.", "No lower state came from starting with parallel spins.", "Its electrons could fill whole bands, but these overlap the next by at least 0.88 eV."]}, "run_times": {"relaxation_and_ground_state": ["The learned potential PET-MAD, first guess at the structure, which DFT may not use (12 atoms): 12 s on 4 vCPUs (AMD EPYC).", "r²SCAN single point, 4 runs (12 atoms): from 12 s (48 k-points, spin-polarised) to 29 s (180 k-points, spin-polarised, light settings) on 4 vCPUs, summing to 70 s.", "r²SCAN single point (12 atoms, 420 k-points): 18 s on 16 vCPUs (AMD EPYC).", "r²SCAN relaxation, 2 runs (12 atoms): 19 s (192 k-points, 5 steps) and 1.7 min (420 k-points, 3 steps) on 4 vCPUs.", "r²SCAN single point with band energies (12 atoms, 192 k-points, bands at 180 k-points): 30 s on 4 vCPUs (AMD EPYC 9R45).", "Together these used 20 vCPU-minutes."]}}